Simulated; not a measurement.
{"formula": "CaPu2Cl8", "space_group": "C2/m", "property": "magnetic ground state among collinear orders", "method": {"name": "r²SCAN+rVV10", "program": "dft", "known_error": "On compounds of Ce, Yb and the actinides in our tests, it told rightly whether a magnet has a net moment or is an antiferromagnet in 29 of 41, and gave moments to 30 of 43 that have no magnetic order."}, "notes": ["The moments are spins alone, and a site's is that within a sphere whose radius is about 0.4 of its atom's shortest bond.", "The values with spin–orbit coupling rest on a further run, with no atom moved and the spins started along c. All the others leave it out. A small change in an actinide's spin doesn't show that the coupling matters little.", "A partly filled 5f shell has several states in r²SCAN, and a calculation can end in one that is up to 0.1 eV per atom above the lowest, with another gap and another ranking of the magnetic orders.", "The moments on plutonium are the spins alone, without the orbital moment, which opposes the spin and is usually as large or larger. The real moments on plutonium, and their order, may be quite different, or they may vanish. With five 5f electrons plutonium's real moment is about 1 μB at most, and with six it is zero, so a larger spin here doesn't mean a larger real moment.", "r²SCAN puts the filled 5f levels of plutonium too high and the empty ones too low, so the real gap may be much wider than r²SCAN's, as it was by 1.5 to 2 eV in our tests of three dioxides."], "caution": "Some of these results are doubtful; see the notes after them.", "values": {"magnetic_order": "antiferromagnetic", "kind_of_order_is_decided_in_this_method": true, "net_moment_μB_per_formula_unit": 0.0, "site_moments_μB": {"Pu": [4.7, -4.7]}, "with_spin_orbit": {"sizes_of_spin_moments_μB": {"Pu": 4.53}}, "without_it_on_the_same_k_points": {"sizes_of_spin_moments_μB": {"Pu": 4.7}}, "list_of_orders": [{"order": "the ground state's order (spins opposed in all of the Pu–Pu pairs at 4.02 Å, half at 6.33 Å, none at 6.84 Å and none at 7.16 Å)", "energy_meV_per_magnetic_atom": -2.7}, {"order": "spins opposed in all of the Pu–Pu pairs at 4.02 Å, half at 6.33 Å, none at 6.84 Å and all at 7.16 Å", "energy_meV_per_magnetic_atom": -2.1}, {"order": "spins opposed in all of the Pu–Pu pairs at 4.02 Å, half at 6.33 Å, all at 6.84 Å and none at 7.16 Å", "energy_meV_per_magnetic_atom": -2.1}, {"order": "spins opposed in all of the Pu–Pu pairs at 4.02 Å, half at 6.33 Å, all at 6.84 Å and all at 7.16 Å", "energy_meV_per_magnetic_atom": -2.0}, {"order": "parallel spins", "energy_meV_per_magnetic_atom": 0}]}, "structure": {"cell": {"a": 20.026, "b": 4.015, "c": 7.156, "beta": 90.7}, "sites": [["Ca", "2a", 0, 0, 0], ["Pu", "4i", 0.3409, 0, 0.6698], ["Cl", "4i", 0.1093, 0, 0.5464], ["Cl", "4i", 0.1375, 0, 0.0456], ["Cl", "4i", 0.263, 0, 0.3148], ["Cl", "4i", 0.4828, 0, 0.7514]], "relaxed_in": "r²SCAN+rVV10", "starting_structure": "a calculated one from the Alexandria database"}, "ground_state": {"method": "r²SCAN+rVV10", "program": "dft", "energy_above_hull_meV_per_atom": 46}, "notes_on_the_results": {"notes": ["By their coarse meshes of k-points, the list's energies can be several meV off.", "Spins are opposed in all of the Pu–Pu pairs at 4.02 Å and in half at 4.79 Å. The spins form (110) layers 1.2 to 2.7 Å apart, two up and two down.", "This is the lowest state found from 18 collinear starts. The list's distances and energies, per Pu, are from rougher runs with fewer k-points, on the structure relaxed from parallel spins. With the two compared states relaxed and with the full k-points, this state lies 2.1 meV per Pu below parallel spins. The list leaves out further states, from −0.8 up."]}}